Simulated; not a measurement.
{"formula": "CePdTl", "space_group": "P-62m", "property": "a calculation that gave no result", "of": {"calculation": "magnetocrystalline anisotropy", "settings": {"functional": "r2SCAN", "self-consistent": false}}, "method": {"name": "magnetocrystalline anisotropy, for the crystal as relaxed in r²SCAN", "program": "dft"}, "notes": ["The remaining notes are on the crystal's structure and ground state.", "r²SCAN leaves the 4f electron of trivalent Ce at the Fermi level, which can make an insulator a metal. A partly filled 4f shell has several states in r²SCAN, and a calculation can end in one that is up to 0.1 eV per atom above the lowest.", "r²SCAN can give a metal moments that are too large, or that the real one lacks, and can choose the wrong order."], "caution": "The crystal's structure or ground state is in some doubt; see the notes after the results.", "structure": {"cell": {"a": 7.914, "c": 3.966}, "sites": [["Ce", "3f", 0.4079, 0, 0], ["Pd", "1a", 0, 0, 0], ["Pd", "2d", "1/3", "2/3", 0.5], ["Tl", "3g", 0.7401, 0, 0.5]], "relaxed_in": "r²SCAN", "starting_structure": "a measured one from the Crystallography Open Database"}, "ground_state": {"method": "r²SCAN", "program": "dft", "energy_above_hull_meV_per_atom": 0, "magnetic_order": "antiferromagnetic", "kind_of_order_is_decided_in_this_method": false}, "notes_on_the_results": {"notes": ["The anisotropy is not settled, since the spins' response to spin–orbit coupling could not be solved.", "The remaining notes are on the crystal's structure and ground state.", "Learned potentials relaxed some other structures of this formula and put them higher, and DFT didn't calculate them, so one may still be lower.", "The magnetic order is undecided, since the lowest states are too close to rank with confidence.", "Spin–orbit coupling takes the ground state's density of states at the Fermi level from 0.86 to 1.25 per eV per atom. So large a change may come from a sharp peak, and is then unreliable."]}, "run_times": {"this_calculation": ["r²SCAN single point with force-theorem magnetic anisotropy, stopped by an error (18 atoms, 5×5×5 k-mesh, spin-polarised): 2.4 min on 16 vCPUs (AMD EPYC)."]}}